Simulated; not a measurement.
{"what": "The passage of one Ir atom through monolayer 1H-WS₂ with O in place of one S of the upper face.", "series": ["Metals through monolayer 1H-WS₂ with O in place of one S of the upper face (the metal changes)", "Ir through openings in monolayer 1H-WS₂ (the opening changes)", "Ir through sheets with O in place of one chalcogen of the upper face (the sheet changes)"], "method": "Plane-wave PAW DFT in our DFT code, with a smooth cutoff about 570 eV, Gaussian smearing of 0.01 eV, a dipole correction and a search for lower electronic states at each minimum and top. Structures, and every value that names no other method, are from r²SCAN+rVV10 on Γ alone, at its own lattice constant. The values of HSE06+rVV10, rev-vdW-DF2, RPBE are single points at those structures, and not their own minima or saddles. HSE06's rVV10 has our DFT code's own fitted damping. RPBE has no dispersion. Each value under energies includes the change that r²SCAN+rVV10 gave on a Γ-centred 3×3 k-mesh. The periodic cell is neutral, with one guest, and the sheet free-standing, with no substrate, metal film or field. Energies are static, with no zero-point or thermal terms, and with collinear spin and no spin–orbit coupling.", "search": "The learned potential PET-MAD-S 1.6 proposed the structures: it dropped the atom on up to ten spots of each face (or of one, where they're alike) and put it at 16 random places in the sheet, all within 2.4 Å of the defect's middle, and relaxed 14 ways through, of which 3 had their minima relaxed in DFT. The minima and tops given here were then relaxed in r²SCAN+rVV10, with every atom free and the cell fixed, the tops by a climbing elastic band. The atom was also dropped into the widest channel in r²SCAN+rVV10 itself. The path is the lowest over all those hops, which may be joined through copies by symmetry. Hops that looked far lower than the highest weren't climbed. No path was tried on which the atom stays behind in place of one of the sheet's, so a lower route may exist.", "lab_check": "The barriers are unchecked, as we found no measured one for a metal's passage through a known opening. Against related measurements, mostly on supported sheets or bulk crystals, r²SCAN+rVV10 missed two of our marks. Taking a top under the free atom's energy plus 0.3 eV as passable, it gave 4 of 5 reported outcomes (3 of them inferred with DFT's help), but not the only one that was blocked, Au at bilayer silica. For K on graphene it gave a binding 46% (0.46 eV) stronger, and a height just over 7% lower, than those on graphite, against marks of 25% and 7%. It met our marks on 6 bond lengths in graphene's holes (1.2% off on average; 4 are EXAFS fits of N-doped carbon powders) and on adatoms' sites and magnetism (5 of 6 right, but not Co's site).", "known_errors": "The search can miss a lower path or minimum. A second one, with other random starts and twice the effort, moved 5 of 58 random cases' barriers by over 0.1 eV: one down by 0.4 eV (53%), and four up by 8 to 14%. Another learned potential led DFT to a barrier over 0.1 eV lower in 2 of 27 (by 4 to 5%), and to such a deeper minimum in 1 of 28 (by 7% of its binding). Cells about twice as large moved 10 barriers by 0.05 eV on average (1.5% of their mean, but 45% of the smallest), and their binding energies by up to 7%, though the cases that depend most on the k-mesh weren't among them. In 4 cases VASP, on the same structures, differed by up to 0.02 eV in the barrier (at most 8%) and up to 0.13 eV in the binding energy (29% of that one).", "definitions": "A minimum counts if the guest has pulled none of the sheet's atoms from its place and lies within 3.2 Å of the defect's axis, or else only where no other was found. A landing is the lowest such one that an atom dropped from that side relaxed into, which can lie within the sheet, or at which the proposed paths stopped at over 2.1 Å from the middle on that side, if the way from there has the same top. A barrier is the path's top over that landing, so it leaves out the energy to get away again afterwards. The binding energy is the free atom's and the empty sheet's, less that of the deepest minimum that counts, which needn't lie on the path. A height is over the sheet's middle plane, as that lies about the atom. The solid metal is fcc Ir.", "empty_sheet": {"cell": "W27S53O1", "unstrained_lattice_constant_A": 3.17, "faces_are_alike": false, "widest_straight_channel_radius_to_the_nuclei_A": 1.78, "cell_moment_muB": {"r²SCAN+rVV10": 0.0, "HSE06+rVV10": 0.0, "rev-vdW-DF2": 0.0, "RPBE": 0.0}, "highest_filled_and_lowest_empty_level_from_the_upper_vacuum_eV": {"r²SCAN+rVV10": [-5.95, -4.04], "HSE06+rVV10": [-6.23, -3.89]}, "about": "This is the lowest form that was found from starts near the plain cut. One whose atoms have hopped to other sites could be lower.", "largest_move_as_the_opening_relaxed_A": 0.17}, "free_atom_moment_muB": {"r²SCAN+rVV10": 3.0, "HSE06+rVV10": 3.0, "rev-vdW-DF2": 3.0, "RPBE": 3.0}, "energies": {"barrier_from_above_eV": {"r²SCAN+rVV10": 2.99, "HSE06+rVV10": 2.73, "rev-vdW-DF2": 3.12, "RPBE": 3.6}, "barrier_from_below_eV": {"r²SCAN+rVV10": 3.52, "HSE06+rVV10": 3.25, "rev-vdW-DF2": 3.61, "RPBE": 4.12}, "binding_energy_eV": {"r²SCAN+rVV10": 2.8, "HSE06+rVV10": 2.67, "rev-vdW-DF2": 3.08, "RPBE": 2.07}, "top_over_the_free_atom_eV": {"r²SCAN+rVV10": 0.71, "HSE06+rVV10": 0.58, "rev-vdW-DF2": 0.53, "RPBE": 2.05}, "deepest_minimum_over_the_solid_metal_eV": {"r²SCAN+rVV10": 4.78}, "top_over_the_solid_metal_eV": {"r²SCAN+rVV10": 8.3}, "deepest_minimum_over_an_adatom_on_the_perfect_sheet_eV": {"r²SCAN+rVV10": 0.01, "HSE06+rVV10": 0.01, "rev-vdW-DF2": 0.0, "RPBE": -0.01}, "top_over_an_adatom_on_the_perfect_sheet_eV": {"r²SCAN+rVV10": 3.52, "HSE06+rVV10": 3.27, "rev-vdW-DF2": 3.61, "RPBE": 4.11}}, "agreement": {"barrier_from_above": "The 4 functionals span 0.87 eV (29% of r²SCAN+rVV10's value), and agree on the sign.", "binding_energy": "The 4 functionals span 1.01 eV (36% of r²SCAN+rVV10's value), and agree on the sign.", "top_over_the_free_atom": "The 4 functionals span 1.52 eV (214% of r²SCAN+rVV10's value), and agree on the sign."}, "rates": {"about": "log₁₀ of the passages a second of an atom at the upper landing, by Arrhenius's law with an assumed, and not calculated, attempt frequency of 10¹³ per second. It leaves out getting away on the far side, and the atom's leaving by easier ways.", "at_100_C": {"r²SCAN+rVV10": -27.4, "HSE06+rVV10": -23.9, "rev-vdW-DF2": -29.1, "RPBE": -35.6, "spread_in_decades": 11.8}, "at_400_C": {"r²SCAN+rVV10": -9.4, "HSE06+rVV10": -7.4, "rev-vdW-DF2": -10.4, "RPBE": -14.0, "spread_in_decades": 6.5}}, "landing_from_above": {"height_A": 2.67, "nearest_neighbours_A": {"S": [2.14, 2.17], "W": [2.7]}, "guest_hirshfeld_moment_muB": 0.56, "guest_bader_charge_e": 0.09, "largest_move_of_a_sheet_atom_A": 0.37, "cell_moment_muB": {"r²SCAN+rVV10": 1.0, "HSE06+rVV10": 1.0, "rev-vdW-DF2": 1.0, "RPBE": 1.0}, "highest_filled_and_lowest_empty_level_from_the_upper_vacuum_eV": {"r²SCAN+rVV10": [-5.33, -4.76], "HSE06+rVV10": [-5.67, -4.42]}}, "landing_from_below": {"height_A": -2.67, "nearest_neighbours_A": {"S": [2.23, 2.23, 2.24], "W": [2.67]}, "guest_hirshfeld_moment_muB": 0.61, "guest_bader_charge_e": 0.15, "largest_move_of_a_sheet_atom_A": 0.19, "cell_moment_muB": {"r²SCAN+rVV10": 1.0, "HSE06+rVV10": 1.0, "rev-vdW-DF2": 1.0, "RPBE": 1.0}, "highest_filled_and_lowest_empty_level_from_the_upper_vacuum_eV": {"r²SCAN+rVV10": [-5.47, -5.09], "HSE06+rVV10": [-5.77, -4.74]}}, "top_of_the_path": {"height_A": -0.12, "nearest_neighbours_A": {"S": [2.25, 2.31, 2.34, 2.48], "W": [2.38, 2.59, 2.6, 3.22]}, "guest_hirshfeld_moment_muB": 0.1, "guest_bader_charge_e": 0.0, "sheet_bonds_opened": ["S–W from 2.41 to 3.49 Å", "S–W from 2.40 to 4.06 Å", "S–W from 2.40 to 3.09 Å"], "sheet_bonds_made": ["S–W from 3.91 to 2.50 Å"], "largest_move_of_a_sheet_atom_A": 1.45, "cell_moment_muB": {"r²SCAN+rVV10": 1.0, "HSE06+rVV10": 1.0, "rev-vdW-DF2": 1.0, "RPBE": 1.0}, "highest_filled_and_lowest_empty_level_from_the_upper_vacuum_eV": {"r²SCAN+rVV10": [-5.17, -4.8], "HSE06+rVV10": [-5.44, -4.67]}, "energy_of_bending_the_sheet_alone_eV": 8.55}, "lower_minimum_with_an_atom_of_the_sheet_out_of_its_place": {"under_the_deepest_that_counts_eV": 0.32, "height_A": -2.12, "from_the_axis_A": 0.53, "nearest_neighbours_A": {"S": [2.1, 2.62], "W": [2.58, 2.8, 2.83]}, "sheet_bonds_opened": ["S–W from 2.41 to 4.64 Å", "S–W from 2.41 to 3.84 Å", "S–W from 2.41 to 3.79 Å"]}, "path": {"about": "From above to below, in r²SCAN+rVV10, without the finer mesh. Energies count from the landing from above, and the images' include the smearing's entropy.", "steps": [{"minimum_eV": 0.0, "height_A": 2.67, "nearest_neighbours_A": {"S": [2.14, 2.17], "W": [2.7]}}, {"hop": "not climbed, as it looked far lower than the highest"}, {"minimum_eV": -0.15, "height_A": 1.45, "nearest_neighbours_A": {"S": [2.22, 2.22], "W": [2.24, 2.78, 2.78]}}, {"hop": "climbed", "top_eV": 2.74, "images_height_A": [1.45, 1.3, 0.94, 0.86, 0.54, 0.04], "images_eV": [-0.15, 0.22, 2.21, 2.72, 2.74, 2.16], "images_cell_moment_muB": [1.0, 1.0, 1.0, 1.0, 1.0, 1.0]}, {"minimum_eV": 2.16, "height_A": 0.04, "nearest_neighbours_A": {"S": [2.27, 2.27, 2.41, 2.45], "W": [2.33, 2.6, 2.66, 3.13]}}, {"hop": "climbed", "top_eV": 2.9, "images_height_A": [0.04, 0.1, -0.12, -0.6, -0.77, -0.94, -1.73, -2.08, -2.67], "images_eV": [2.16, 2.46, 2.9, 2.55, 1.61, 1.19, 0.46, 0.35, -0.53], "images_cell_moment_muB": [1.0, 1.0, 1.0, 1.0, 1.0, 1.0, 1.0, 1.0, 1.0]}, {"minimum_eV": -0.53, "height_A": -2.67, "nearest_neighbours_A": {"S": [2.23, 2.23, 2.24], "W": [2.67]}}], "crosses_this_far_from_the_axis_A": 2.8, "higher_paths_tops_eV": [3.3, 3.35]}, "structures": {"about": "Cartesian positions in Å, from r²SCAN+rVV10, of the guest and of 24 of the sheet's atoms about its way.", "cell": [[14.265, 8.236, 0.0], [-14.265, 8.236, 0.0], [0.0, 0.0, 17.0]], "empty": ["W 3.15 -1.82 -0.02", "W 1.52 0.88 -0.08", "S 3.10 0.01 1.53", "S 3.17 0.01 -1.59", "W -1.52 0.88 -0.08", "O 0.00 0.00 1.01", "S 0.00 0.00 -1.73", "S -1.55 2.68 1.53", "S -1.60 2.74 -1.59", "S 1.55 2.68 1.53", "S 1.60 2.74 -1.59", "W -1.58 -4.56 0.00", "S 0.00 -5.48 1.57", "S 0.00 -5.50 -1.55", "W -3.15 -1.82 -0.02", "S -1.54 -2.68 1.53", "S -1.57 -2.75 -1.59", "W 1.58 -4.56 0.00", "W 0.00 -1.76 -0.08", "S 1.54 -2.68 1.53", "S 1.57 -2.75 -1.59", "S -4.73 -2.73 1.56", "S -3.10 0.01 1.53", "S -3.17 0.01 -1.59"], "landing_from_above": ["Ir -0.06 -2.00 2.71", "W 3.17 -1.81 0.00", "W 1.54 0.91 -0.09", "S 3.10 0.03 1.53", "S 3.17 0.01 -1.60", "W -1.53 0.91 -0.08", "O 0.01 0.11 1.00", "S -0.01 -0.03 -1.70", "S -1.55 2.71 1.52", "S -1.60 2.74 -1.61", "S 1.56 2.71 1.51", "S 1.60 2.75 -1.62", "W -1.58 -4.59 0.06", "S 0.00 -5.51 1.60", "S -0.01 -5.49 -1.53", "W -3.16 -1.81 0.03", "S -1.79 -2.85 1.76", "S -1.53 -2.73 -1.47", "W 1.57 -4.59 0.03", "W 0.03 -1.73 0.03", "S 1.65 -2.76 1.60", "S 1.56 -2.74 -1.52", "S -4.77 -2.73 1.58", "S -3.08 0.03 1.56", "S -3.17 0.00 -1.57"], "landing_from_below": ["Ir 0.02 -1.91 -2.79", "W 3.18 -1.81 -0.04", "W 1.54 0.86 -0.10", "S 3.09 0.00 1.53", "S 3.19 0.01 -1.60", "W -1.55 0.87 -0.09", "O 0.00 -0.03 0.95", "S -0.02 0.13 -1.86", "S -1.55 2.67 1.53", "S -1.61 2.75 -1.58", "S 1.55 2.66 1.53", "S 1.61 2.75 -1.59", "W -1.57 -4.57 -0.02", "S 0.00 -5.46 1.56", "S 0.01 -5.50 -1.57", "W -3.18 -1.80 -0.03", "S -1.52 -2.66 1.48", "S -1.71 -2.79 -1.69", "W 1.58 -4.57 -0.02", "W 0.01 -1.77 -0.12", "S 1.53 -2.67 1.49", "S 1.72 -2.81 -1.68", "S -4.72 -2.73 1.57", "S -3.10 0.01 1.54", "S -3.20 0.03 -1.60"], "top_of_the_path": ["Ir -0.14 -2.91 -0.04", "W 3.27 -1.89 0.02", "W 1.62 1.40 0.01", "S 2.98 0.02 1.61", "S 3.11 0.06 -1.50", "W -1.51 1.05 0.07", "O 0.08 0.72 1.40", "S 0.16 0.08 -1.34", "S -1.57 2.88 1.57", "S -1.58 2.76 -1.58", "S 1.61 3.07 1.62", "S 1.62 2.98 -1.70", "W -1.86 -4.85 -0.02", "S -0.05 -5.62 1.50", "S -0.06 -5.59 -1.59", "W -3.21 -1.92 0.02", "S -1.78 -3.02 1.59", "S -1.77 -2.97 -1.58", "W 1.69 -4.75 -0.05", "W 0.84 -0.89 0.72", "S 1.69 -2.95 1.63", "S 1.65 -2.84 -1.53", "S -4.80 -2.81 1.57", "S -3.06 -0.03 1.58", "S -3.03 -0.04 -1.49"]}, "run_times": ["relaxation with r²SCAN+rVV10 in our DFT code (3 atoms): 5 s on 8 vCPUs (AMD EPYC).", "starting structures, relaxed by the learned potential PET-MAD-S 1.6 (81 atoms): 51 s on 4 vCPUs (AMD EPYC).", "r²SCAN+rVV10 relaxations in our DFT code, with searches for lower electronic states, 18 runs (81 to 82 atoms): 87 to 732 s each on 16 vCPUs (AMD EPYC, Intel Xeon).", "a search for resting places and paths, by the learned potential PET-MAD-S 1.6 (82 atoms): 2,383 s on 8 vCPUs (AMD EPYC).", "r²SCAN+rVV10 climbing elastic band in our DFT code, with a search for lower electronic states at its top, 6 runs (82 atoms): 1,115 to 3,744 s each on 16 vCPUs (AMD EPYC, Intel Xeon).", "single points in our DFT code, with searches for lower electronic states, by r²SCAN+rVV10, rev-vdW-DF2, RPBE, 5 runs (1 to 82 atoms): 139 to 1,364 s each on 16 vCPUs (AMD EPYC).", "HSE06+rVV10 single point in our DFT code, started from r²SCAN+rVV10's, with searches for lower electronic states, 5 runs (1 to 82 atoms): 32 to 59 s each on one H200.", "single points in our DFT code, with searches for lower electronic states, by r²SCAN+rVV10 (81 atoms): 222 s on 16 vCPUs (AMD EPYC).", "r²SCAN+rVV10 relaxation of the solid metal in our DFT code (1 atoms): 9 s on 8 vCPUs (AMD EPYC)."]}